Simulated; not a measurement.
{"formula": "C16H18N4O4", "space_group": "P-1", "property": "refractive index and optical absorption", "method": {"name": "r²SCAN+rVV10 by independent particles, moved to HSE06's gap, without excitons, local fields, phonons or spin–orbit coupling", "program": "dft", "known_error": "In our tests on three crystals of molecules or rare-gas atoms the refractive index was 6 to 9% too high, partly because their relaxed cells are denser than the measured ones."}, "notes": ["Local fields, which are strong in a molecule or a molecular ion, would lower the index most along its bonds, and can halve the birefringence, though they hardly changed a carbonate's.", "The onsets rest on HSE06's gap, which is too narrow in such crystals, and leave out excitons, which lower a real edge and so take back much of that error, or reverse it. In our two tests, that gap lay 0.3 and 0.4 eV above the measured edge of absorption.", "Coordinates of k are in the reciprocal axes of the conventional cell."], "caution": "The crystal's structure or ground state is in some doubt; see the notes after the results.", "structure": {"cell": {"a": 5.083, "b": 6.973, "c": 11.291, "alpha": 99.08, "beta": 104.75, "gamma": 101.66}, "sites": [["C", "2i", 0.0606, 0.3612, 0.2069], ["C", "2i", 0.1838, 0.0613, 0.1787], ["C", "2i", 0.1988, 0.4298, 0.124], ["C", "2i", 0.2535, 0.1621, 0.6319], ["C", "2i", 0.3226, 0.1169, 0.0929], ["C", "2i", 0.328, 0.3051, 0.0644], ["C", "2i", 0.3959, 0.4547, 0.5324], ["C", "2i", 0.4293, 0.2512, 0.5559], ["H", "2i", 0.047, 0.5455, 0.7466], ["H", "2i", 0.1213, 0.9135, 0.6791], ["H", "2i", 0.172, 0.9156, 0.2025], ["H", "2i", 0.2017, 0.5785, 0.1064], ["H", "2i", 0.1805, 0.439, 0.4748], ["H", "2i", 0.3508, 0.7397, 0.3945], ["H", "2i", 0.3844, 0.1425, 0.4677], ["H", "2i", 0.4281, 0.3461, -0.0051], ["H", "2i", 0.4224, 0.5573, 0.6211], ["O", "2i", 0.145, 0.2569, 0.6978], ["O", "2i", 0.2341, 0.9676, 0.6227], ["N", "2i", 0.0535, 0.18, 0.233], ["N", "2i", 0.4392, 0.9726, 0.0388]], "relaxed_in": "r²SCAN+rVV10", "starting_structure": "a measured one from the Crystallography Open Database"}, "values": {"refractive_index_at_long_wavelengths": 1.76, "electronic_permittivity": 3.13, "refractive_index_at_589_nm": 1.81, "refractive_index_at_589_nm_by_polarisation": {"at 51° from a": 1.5, "at 30° from b": 1.78, "at 40° from a": 2.17}, "birefringence_at_long_wavelengths": 0.545, "birefringence_at_589_nm": 0.667, "abbe_number": 15, "onset_of_direct_absorption_at_1_per_μm_eV": 3.49, "onset_above_band_gap_eV": 0.37, "onset_of_direct_absorption_at_10_per_μm_eV": 3.7, "direct_absorption_at_589_nm_per_μm": 0, "efficiency_of_an_ideal_solar_cell_0.5_μm_thick_by_direct_absorption_percent": 1.4}, "ground_state": {"method": "r²SCAN+rVV10", "program": "dft", "energy_above_hull_meV_per_atom": 216, "magnetic_order": "none"}, "notes_on_the_results": {"notes": ["Every transition is moved up by 1.25 eV, which makes the least direct gap 3.16 eV, as in HSE06. The band gap in HSE06 is 3.12 eV, and without phonons nothing is absorbed between the two.", "The transition across r²SCAN+rVV10's least direct gap, at the zone-boundary point k = (0, 0.5, 0), is forbidden or nearly so: its Kane energy 2|p|²/m is under 0.01 eV. The first transition at that point whose mean Kane energy is 1 eV or more lies 0.53 eV higher.", "Direct absorption that is under 1 per μm, but can still matter in a thick piece, begins at the least direct gap of 3.16 eV.", "Some polarisation reaches 1 per μm at 3.37 eV, and each has done so by 4.87 eV. But they don't all reach it at once until 5.07 eV.", "Up to 10 eV, the mean ε₂, smoothed by 0.1 eV, has 6 peaks, of which the lowest in energy and the most prominent are 3.8 at 3.8 eV, 1.8 at 5.8 eV, 2.7 at 7.4 eV and 2.4 at 8.3 eV.", "The mean indices, the absorption, its onsets and the efficiency are from n and k averaged over the three principal polarisations, whose permittivities are the eigenvalues of the complex tensor. The electronic permittivity is the mean of those eigenvalues in the static limit, and so needn't be the mean index squared.", "Sunlight (AM1.5G) offers 1.3 mA/cm² above the band gap of 3.12 eV, of which a film 500 nm thick on a mirror, with no reflection at its front, absorbs 0.5. With only the radiative loss of a perfect absorber with that gap, a film's efficiency would be 1.4%.", "The remaining notes are on the crystal's structure and ground state.", "Its volume ends 6% smaller than in the measured structure from which it began. The calculation leaves out thermal and zero-point expansion.", "In our tests on crystals of molecules, so narrow a gap in r²SCAN+rVV10 was typically 25 to 40% narrower than HSE06's, which may itself be too narrow."]}, "run_times": {"this_property": ["HSE06 single point with band energies (42 atoms, 30 k-points, bands at 6 k-points): 57 s on 16 vCPUs (Intel Xeon).", "r²SCAN+rVV10 single point with independent-particle optics (42 atoms, 60 k-points, 30-point k-mesh for the optics, 158 bands, k·p interpolation between the k-points): 69 s on 16 vCPUs (Intel Xeon).", "r²SCAN+rVV10 single point with independent-particle optics (42 atoms, 60 k-points, 1 k-point for the optics, 54 empty bands): 23 s on 16 vCPUs (Intel Xeon).", "Together these used 40 vCPU-minutes."]}}